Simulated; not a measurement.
{"formula": "NiPd5As", "space_group": "P4/mmm", "property": "orbital make-up of the electronic states", "method": {"name": "r²SCAN, with Löwdin's projections of the states", "program": "our DFT code", "known_error": "In our tests on 61 crystals, our DFT code and VASP agreed within 0.05 eV on a centre and 1 point on a share nine times in ten, but another choice of orbitals often changes a share by 10 to 60% of itself, and typically moves a centre by 0.1 eV, or by 0.3 for an early metal's d and 0.7 for a metal's p."}, "notes": ["Our DFT code projects the states on free atoms' orbitals, made orthogonal by Löwdin's method, and our own script averages over energy, so counts and shares are approximate.", "A shell's centre is the mean energy of the middle 80% of its filled states, over all its element's atoms, and its marks are the means around their 10% and 90% points. Its count includes its share of the bonds, so a formally empty shell has one too.", "Energies are from the Fermi level, and states are counted down to −12 eV, or −17 for As 4s and As 4p. A shell may have gaps between its marks, so its centre is a mean and needn't be a level. Weight in a distant band can pull a mark far out, and the centre too.", "Densities of states are of both spins, and are converged to about 5%, except beside narrow peaks and in dips. Those at the Fermi level are averaged over about 0.1 eV, so beside a steep edge they take in its tail.", "The rest of the states lies in shells that aren't named, such as most elements' outer s, or in no orbital, as between the atoms. Most metals' empty p shells aren't projected on, so their neighbours' counts and shares take in part of that weight.", "The remaining notes are on the crystal's structure and ground state.", "r²SCAN can give a metal moments that are too large, or that the real one lacks, and can choose the wrong order."], "caution": "The crystal's structure or ground state is in some doubt; see the notes after the results.", "values": {"filled_shells": {"Ni 3d": {"electrons_per_atom": 8.5, "centre_eV": -2.71, "lower_mark_eV": -4.4, "upper_mark_eV": -0.9}, "Pd 4d": {"electrons_per_atom": 9.3, "centre_eV": -2.86, "lower_mark_eV": -5.0, "upper_mark_eV": -1.0}, "As 4s": {"electrons_per_atom": 1.6, "centre_eV": -12.22, "lower_mark_eV": -13.0, "upper_mark_eV": -4.8}, "As 4p": {"electrons_per_atom": 3.4, "centre_eV": -4.97, "lower_mark_eV": -6.5, "upper_mark_eV": -1.1}}, "states_at_the_fermi_level_per_eV_per_atom": 0.37, "mean_states_per_eV_per_atom_in_ranges_from_the_fermi_level": {"−1.5 to 0 eV": 1.16, "−0.3 to 0 eV": 0.38, "0 to 0.3 eV": 0.55, "0 to 1.5 eV": 0.42}, "shares_at_the_fermi_level_percent": {"Pd 4d": 38, "Ni 3d": 32, "As 4p": 11, "As 4s": 2, "the rest": 17}, "states_at_the_fermi_level_per_eV_per_atom_of_its_element": {"Ni 3d": 0.82, "Pd 4d": 0.2, "As 4s": 0.051, "As 4p": 0.29}}, "structure": {"cell": {"a": 3.953, "c": 6.823}, "sites": [["Ni", "1a", 0, 0, 0], ["Pd", "1c", 0.5, 0.5, 0], ["Pd", "4i", 0, 0.5, 0.2777], ["As", "1d", 0.5, 0.5, 0.5]], "relaxed_in": "r²SCAN", "starting_structure": "a calculated one from the Alexandria database"}, "ground_state": {"method": "r²SCAN", "program": "our DFT code", "energy_above_hull_meV_per_atom": 41, "magnetic_order": "antiferromagnetic"}, "notes_on_the_results": {"notes": ["Within 1.5 eV of the Fermi level the density of states, per eV and atom and averaged over about 0.1 eV, is highest (1.96) at −1.45 eV. Within 1.5 eV of the Fermi level it is lowest (0.27) at +1.00 eV.", "The remaining notes are on the crystal's structure and ground state.", "In its magnetic order, a distortion strains the crystal by up to 0.5% and shifts atoms by up to 0.02 Å, which is averaged out in the structure that is given."]}, "run_times": {"this_property": ["Our DFT code, r²SCAN single point with density of states (14 atoms, 225 k-points, 1,700-point k-mesh for the density of states, spin-polarised): 61 s on 16 vCPUs (AMD EPYC)."]}}